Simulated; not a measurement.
{"formula": "LiAu3", "space_group": "Pm-3m", "property": "Mössbauer parameters", "of": {"nucleus": "197Au"}, "method": {"name": "r²SCAN", "program": "dft", "known_error": "Those of linear gold(I) were 11 to 38% too small, and those of square-planar gold(III) up to 1.9 mm/s off, most of all where the measured one is near zero."}, "notes": ["Spin–orbit coupling is left out, which can move the gradients at and beside Au. In our tests it moved some heavy elements' by next to nothing, and Bi's in Bi₂Se₃ by over half."], "structure": {"cell": {"a": 4.024}, "sites": [["Li", "1a", 0, 0, 0], ["Au", "3c", 0, 0.5, 0.5]], "relaxed_in": "r²SCAN", "starting_structure": "a measured one from the Crystallography Open Database"}, "values": {"sites": {"Au": {"isomer_shift_mm_per_s": null, "quadrupole_splitting_mm_per_s": -1.17, "Vzz_1e21_V_per_m2": -11.1, "asymmetry": 0, "Vzz_axis": "along ⟨100⟩"}}}, "ground_state": {"method": "r²SCAN", "program": "dft", "energy_above_hull_meV_per_atom": 0, "magnetic_order": "none"}, "notes_on_the_results": {"notes": ["The parameters are for atoms at rest. Velocities are for the γ ray of 77.3 keV. The splitting has the sign of eQVzz, for the ground level's tabulated quadrupole moment Q of +547 mb (Stone, IAEA, INDC(NDS)-0833, 2021).", "At Au the isomer shift comes out as +1.18 mm/s.", "By Löwdin's projections in the DFT code, Au's d orbitals hold 9.77 electrons, and dxy + dx²−y² − (dxz + dyz)/2 − dz² is +0.04, with z along the axis of Vzz. These counts move charge from anions to cations, so they compare only between sites with like neighbours, and to about 0.03 electron. A positive imbalance makes Vzz more positive, but uneven p orbitals, which aren't counted, often outweigh it.", "The isomer shift is against a source in Pt, from the density at the nucleus by a straight line that is fitted to the measured shifts of 12 sites. It misses those by nearly a fifth of their range, so the shift isn't given as a value."]}, "run_times": {"this_property": ["r²SCAN single point with electric field gradients (4 atoms, 16,384 k-points): 45 s on 4 vCPUs (Intel Xeon).", "r²SCAN single point with electric field gradients on a coarser k-mesh as a check (4 atoms, 6,912 k-points): 19 s on 4 vCPUs (Intel Xeon).", "r²SCAN single point (4 atoms, 3,456 k-points): 5 s on 4 vCPUs (AMD EPYC).", "Together these used 4.6 vCPU-minutes."]}}